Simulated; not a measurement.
{"fragment": "AlCl3I", "formula": "AlCl3I", "face": "γ-TiAl(110)", "about": "Part of a network of reactions for the thermal atomic layer deposition of TiAl on itself. The slab was cut from the crystal at rev-vdW-DF2's lattice (a = 2.808, c = 4.064 Å), and is 8.4 Å thick, with its lowest 57% of atoms held and Al outermost. Its indices are those of the usual four-atom cell, whose a is √2 times that one. In rev-vdW-DF2 it had the lowest surface energy, by only 1 to 3%, of 8 endings of 5 low-index faces that aren't polar, each in its smallest cell, at chemical potentials midway between those of the film's equilibria with its two neighbouring solids. In rev-vdW-DF2's tests of this slab with Cl, CO and an adatom, a finer k-mesh than the energies' moved an energy of adsorption by up to 0.02 eV (1.3%), a wider cell (where the site was the same) by 0.02 eV (1.4%), and more held layers by 0.09 eV (6.0%), where the percentages are of those energies' mean size. The film is taken to be this form of the crystal, though it may grow in another, or be amorphous. The clean slab has no moment in rev-vdW-DF2, but r²SCAN+rVV10 has a magnetic state that is 5 meV an atom lower, which isn't used.", "method": "Plane-wave PAW DFT. rev-vdW-DF2 made the structures and vibrations, from starts that learned potentials proposed, and r²SCAN+rVV10, optB88-vdW and RPBE are single points on those structures. optB88-vdW is close kin to rev-vdW-DF2, so their agreement shows little, and RPBE has no dispersion, so it binds large fragments too weakly. A star marks what is adsorbed. Each fragment is alone in its cell on a clean face, where a film that grows is crowded and rough. Energies are electronic, with no zero-point energy unless they say so. The slab is Al48Ti36, with its lowest 48 atoms held, in a cell of 1.37 nm² by 27.5 Å, with a dipole correction. Its k-mesh is 2×2 shifted for structures and 3×3 for energies, which are extrapolated from a Gaussian smearing of 0.2 eV. Each energy had a search for lower electronic states. rev-vdW-DF2's also tested for a magnet, and the other methods have spin only where it found one. Free molecules and solids were relaxed in rev-vdW-DF2 too, in cells and meshes of their own, and each method has one cutoff for them and the slab. Atoms count as bonded within 1.22 times the sum of their covalent radii plus 0.1 Å, and hollows of different stacking aren't told apart. Wavenumbers are with the slab held still, so by the reduced mass the stretch of a bond to one of its atoms is too low, by up to about half where that atom is much the lighter.", "search": "The learned potential PET-MAD relaxed 112 starts, which were made by docking it at random sites. It then tried 96 changes to the lowest. Another learned potential relaxed 144 more starts. DFT relaxed 5 of the proposed structures.", "known_errors": ["Against 9 binding energies of H, O and small molecules on Ru, Rh and Ir, derived from measurements, the mean absolute error was 0.33 eV (29% of the mean size) in rev-vdW-DF2, 0.49 (43%) in r²SCAN+rVV10, 0.33 (29%) in optB88-vdW and 0.29 (25%) in RPBE. In rev-vdW-DF2, all of them were too strong. RPBE's error is mostly that of NH₃ and two alkanes, which it binds too weakly or not at all. In rev-vdW-DF2, 7 differences between them of over 0.2 eV (0.61 on average) were 25% off, and 100% had the right sign. So rev-vdW-DF2 missed our pass mark (0.2 eV and 25%, with differences under 50% off and 85% right in sign). Trends between faces are barely tested. No measured case had a halogen, a precursor or a large ligand, or was on Mo or a compound.", "In all 26 whole reactions that were checked against tabulated enthalpies (of metal halides, carbonyls and RuO₄), all four methods put the way from the gaseous precursor to the film too far uphill, by a mean 1.6 to 1.9 eV a molecule (47% to 57% of the mean size). Their spread doesn't show this error, and how it's shared among the steps is unknown.", "A random 75 early fragments were searched again, about three times as hard and from another seed. In rev-vdW-DF2 that found a state over 0.1 eV lower (3% of a mean formation energy) in 6 of them, by at most 0.8 eV. The larger ones among them had had about 50 to 65 starts on PET-MAD, where later ones have 112."], "first_starts_that_became_something_else_on_PET-MAD": {"AlCl2I* + Cl*": 40, "AlCl3* + I*": 27, "AlClI* + 2 Cl*": 3, "AlCl2* + Cl* + I*": 2, "others": 1}, "formation_energy_eV": {"reaction": "Al(solid) + 3 HCl(g) + HI(g) → AlCl3I* + 2 H2(g)", "rev-vdW-DF2": -5.83, "r²SCAN+rVV10": -6.06, "optB88-vdW": -6.27, "RPBE": -4.77, "range": "1.50 eV, 26% of their mean size (0.44 eV without RPBE)", "signs": "agree"}, "in_rev-vdW-DF2": {"bonded": "Cl to 1 Al (×2); I to 1 Al", "bonds_to_the_slab_Å": {"Cl3–Al(s)": [2.62], "Cl4–Al(s)": [2.56], "I5–Al(s)": [3.03]}, "own_bonds_Å": {"Al1–Cl2": 2.1, "Al1–Cl3": 2.2, "Al1–Cl4": 2.2, "Al1–I5": 2.59}, "bader_charge_e": -0.9, "bader_charges_e": {"Al1": 2.32, "Cl2": -0.79, "Cl3": -0.86, "Cl4": -0.86, "I5": -0.71}, "work_function_eV": {"clean": 4.29, "with_it": 4.99}, "largest_move_of_a_slab_atom_Å": 0.14, "wavenumbers_cm-1": "15 24 38 48 59 75 96 98 126 162 166 250 376 418 535", "poses_and_their_eV_above_it_on_the_structures_mesh": [["Cl to 1 Al (×2); I to 1 Al", 0.0], ["Cl to 1 Al (×2)", 0.01], ["Cl to 1 Al (×2); I to 1 Al", 0.05], ["Cl to 1 Al (×2)", 0.12]], "structure_Å": "Al1 0.00 0.00 3.60; Cl2 0.29 -0.05 5.68; Cl3 0.61 -1.90 2.67; Cl4 1.29 1.50 2.64; I5 -2.47 0.60 3.08; Al(s) 1.16 -1.68 0.12; Al(s) 1.19 1.16 0.11; Al(s) -2.75 1.13 0.11"}, "doubts": ["Some of these results are doubtful; see the notes after them."], "notes_on_the_results": {"doubts": ["In DFT 1 of its 5 starts didn't stay whole, and the lowest of those became AlCl3* + I*, so this minimum may be a high and short-lived one, whose energy is no guide to how strongly the face binds it."]}, "run_times": ["a search for a fragment's poses with the learned potential PET-MAD (89 atoms): 672 s on 16 vCPUs (Intel Xeon).", "relaxations with a learned potential, and not DFT (89 atoms): 18 s on one shared H100.", "rev-vdW-DF2 relaxation of a slab, 6 runs (84 to 89 atoms): 24 to 422 s each on 16 vCPUs (AMD EPYC, Intel Xeon).", "rev-vdW-DF2 single point on a slab, with a search for lower electronic states, 4 runs (84 to 89 atoms): 22 to 315 s each on 16 vCPUs (AMD EPYC).", "r²SCAN+rVV10 single point on a slab, with a search for lower electronic states, 2 runs (84 to 89 atoms): 122 to 247 s each on 16 vCPUs (AMD EPYC).", "optB88-vdW single point on a slab, with a search for lower electronic states, 2 runs (84 to 89 atoms): 37 to 111 s each on 16 vCPUs (AMD EPYC).", "RPBE single point on a slab, with a search for lower electronic states, 2 runs (84 to 89 atoms): 27 to 118 s each on 16 vCPUs (AMD EPYC, Intel Xeon).", "rev-vdW-DF2 force constants of an adsorbate by finite differences in the DFT code (89 atoms): 420 s on 16 vCPUs (AMD EPYC)."]}